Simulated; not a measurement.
{"formula": "CaCO3", "space_group": "Pnma", "property": "large polarons", "method": {"name": "r²SCAN, by Fröhlich's model and Feynman's solution of it, from the band masses, the Born charges and the vibrations at Γ", "program": "dft", "known_error": "In our tests on six simple semiconductors and halides, the electrons' coupling lay within 20% of the value that follows from measurements in five (listed by Devreese, arXiv:cond-mat/0004497) and was half of it in CuCl (whose measured phonon we took from memory), and holes, edges of d or f bands and compounds of Pb, Bi or Po weren't tested."}, "notes": ["Masses are in electron masses, at the polar phonons' energy from each band edge, and α is the Fröhlich coupling. The model leaves out short-range forces, which can trap a carrier whatever its α.", "Here k is in the reciprocal vectors of the cell that is given.", "The remaining notes are on the crystal's structure and ground state.", "The gap in r²SCAN is typically 20 to 30% too narrow, by our tests."], "caution": "Some of these results are doubtful; see the notes after them.", "values": {"electron_frohlich_coupling": 4.27, "electron_polaron_binding_meV": 247, "electron_polaron_mass_m_e": 3.0, "hole_frohlich_coupling": 6.19, "hole_polaron_binding_meV": null, "hole_polaron_mass_m_e": null, "mean_longitudinal_polar_phonon_meV": 54}, "structure": {"cell": {"a": 5.694, "b": 4.956, "c": 7.945}, "sites": [["Ca", "4c", 0.2404, 0.25, 0.0848], ["C", "4c", 0.0866, 0.25, 0.7377], ["O", "4c", 0.0972, 0.25, 0.5769], ["O", "8d", 0.0884, 0.0258, 0.8195]], "relaxed_in": "r²SCAN", "starting_structure": "a measured one from the Crystallography Open Database"}, "ground_state": {"method": "r²SCAN", "program": "dft", "energy_above_hull_meV_per_atom": 0, "magnetic_order": "none"}, "notes_on_the_results": {"notes": ["ε∞ is 2.76 and ε₀ is 9.09, and 1/ε∞ − 1/ε₀, as a mean over directions, is 0.251. The longitudinal polar modes that screen most lie between 43 and 193 meV. One mean stands for them only roughly.", "Electrons, at Γ: the conductivity mass is 1.1, and α uses ⟨√m⟩² = 1.1. Summed over the polar modes, α is 4.27, and with a mean phonon of 54 meV the length √(ħ/2mω) is 8.2 Å. The polaron is bound by 247 meV, and its mass is 3.0.", "Holes, at a point near k = (0.4, 0, 0): the conductivity mass is 1.8, and α uses ⟨√m⟩² = 2.1, over 2 bands. Summed over the polar modes, α is 6.19, and with a mean phonon of 53 meV the length √(ħ/2mω) is 5.8 Å. The polaron is bound by 370 meV, and its mass is 54. With the band's anisotropy, the coupling is taken to add to the polaron's mass as α = 7.97 would in a round band. The bands' mixing, which is left out, would make the polaron heavier. By direction and band, the masses run from about 1.1 to 17 or more, so one mass stands for them only roughly. The polaron's binding and mass count as no value, since so strongly coupled a carrier may well trap itself and hop, which a large polaron's model doesn't describe."]}, "run_times": {"this_property": ["r²SCAN DFPT Γ-point phonons, permittivity and Born charges with their ground state (20 atoms, 54 k-points, further k-points of its own for the field's response): 48 s on 16 vCPUs (Intel Xeon).", "r²SCAN single point with band energies, 2 runs (20 atoms, 54 k-points): 5 s (bands at 56 k-points) and 11 s (bands at 98 k-points) on 16 vCPUs.", "Together these used 17 vCPU-minutes."]}}